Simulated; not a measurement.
{"formula": "CaFeV(P2O7)2", "space_group": "P1", "property": "Bader charges", "method": {"name": "r²SCAN+U (U = 2.5 eV on Fe and 1 eV on V), with Bader's analysis of the density", "program": "our DFT code", "known_error": "In our tests on over 100 crystals, our DFT code's and VASP's mean charges of an element differed by 0.01 e in the median, and by about 0.3 e at most, in perchlorates, where our DFT code's match a calculation with all the electrons."}, "notes": ["Sites are numbered by element in the order of the structure's list, and are given only where an element's atoms differ by 0.05 e or more.", "A Bader charge is not an oxidation state: in a salt it's usually smaller, and in an alloy it also counts how the atoms share the space.", "Our own script averages the atoms' charges, and gives any maximum of the density on a bond between two like atoms of a non-metal or metalloid to those atoms.", "The remaining notes are on the crystal's structure and ground state.", "In our tests on oxides, the gap in r²SCAN with a U missed measured ones by 0.5 eV on average, and was about as often too wide as too narrow.", "r²SCAN+U can choose the wrong magnetic order, or give one to a crystal that really has none."], "caution": "The crystal's structure or ground state is in some doubt; see the notes after the results.", "structure": {"cell": {"a": 4.911, "b": 6.754, "c": 8.569, "alpha": 85.54, "beta": 86.99, "gamma": 76.21}, "sites": [["Ca", "1a", -0.0399, 0.0562, -0.0291], ["Fe", "1a", 0.4627, 0.6809, 0.8569], ["V", "1a", 0.8603, 0.2791, 0.3869], ["P", "1a", 0.0045, 0.5084, 0.0711], ["P", "1a", 0.2699, 0.4824, 0.5637], ["P", "1a", 0.4256, 0.1253, 0.1692], ["P", "1a", 0.9483, 0.8795, 0.6293], ["O", "1a", 0.0304, 0.3758, 0.5488], ["O", "1a", 0.1393, 0.9432, 0.7393], ["O", "1a", 0.1358, 0.7194, 0.5177], ["O", "1a", 0.1155, 0.6949, 0.0194], ["O", "1a", 0.2304, 0.1107, 0.3085], ["O", "1a", 0.2668, 0.3153, 0.0544], ["O", "1a", 0.3739, 0.4584, 0.7266], ["O", "1a", 0.4922, 0.428, 0.4329], ["O", "1a", 0.4795, 0.959, 0.0547], ["O", "1a", 0.7261, 0.7931, 0.7156], ["O", "1a", 0.7082, 0.1641, 0.2074], ["O", "1a", 0.7912, 0.4624, 0.9671], ["O", "1a", 0.8177, 0.0559, 0.5117], ["O", "1a", 0.9171, 0.4993, 0.2456]], "relaxed_in": "r²SCAN+U (U = 2.5 eV on Fe and 1 eV on V)", "starting_structure": "a calculated one from the Alexandria database"}, "values": {"mean_charges_e": {"Ca": 1.68, "Fe": 1.57, "V": 2.34, "P": 3.88, "O": -1.51}, "charges_of_unlike_sites_e": {"O1": -1.41, "O2": -1.54, "O3": -1.59, "O4": -1.55, "O5": -1.49, "O6": -1.61, "O7": -1.53, "O8": -1.43, "O9": -1.56, "O10": -1.54, "O11": -1.51, "O12": -1.54, "O13": -1.38, "O14": -1.42}, "mean_basin_volumes_Å3": {"Ca": 13.3, "Fe": 10.3, "V": 6.8, "P": 2.8, "O": 16.0}}, "ground_state": {"method": "r²SCAN+U", "program": "our DFT code", "energy_above_hull_meV_per_atom": 74, "magnetic_order": "ferromagnetic", "kind_of_order_is_decided_in_this_method": false}, "notes_on_the_results": {"notes": ["The basins leave out 4% of the cell, where the density is under 0.001 electrons per bohr³.", "The remaining notes are on the crystal's structure and ground state.", "The crystal's relaxation moved far from the starting structure.", "Another structure of this formula, one from the Materials Project in space group P1 too but with its atoms arranged differently, lies 55 meV per atom below the crystal.", "The magnetic order is undecided, since the lowest states are too close to rank with confidence."]}, "run_times": {"this_property": ["Our DFT code, r²SCAN+U single point with Bader charges (21 atoms, 168 k-points, spin-polarised): 4.4 min on 16 vCPUs (Intel Xeon)."]}}